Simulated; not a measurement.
{"formula": "SrCrMnP2", "space_group": "I-4m2", "property": "altermagnetism and spin splitting", "method": {"name": "r²SCAN", "program": "dft", "known_error": "Its classing of a given order agreed with a second analysis for all 137 antiferromagnets in our tests, so it is as sure as the calculated order and structure."}, "notes": ["These values belong to the calculated collinear order, which may well not be the real one, and another order would have others.", "In the calculated order, spins are opposed in all of the Cr–Mn pairs at 2.83 Å and in none of the Cr–Cr pairs at 4.01 Å. The real crystal's pattern can be another.", "The remaining notes are on the crystal's structure and ground state.", "r²SCAN can give a metal moments that are too large, or that the real one lacks, and can choose the wrong order."], "structure": {"cell": {"a": 4.006, "c": 12.001}, "sites": [["Sr", "2a", 0, 0, 0], ["Cr", "2c", 0, 0.5, 0.25], ["Mn", "2d", 0, 0.5, 0.75], ["P", "4e", 0, 0, 0.3605]], "relaxed_in": "r²SCAN", "starting_structure": "a calculated one from the Alexandria database"}, "values": {"is_altermagnet": false, "largest_spin_moment_within_a_sphere_μB": 3.54}, "ground_state": {"method": "r²SCAN", "program": "dft", "energy_above_hull_meV_per_atom": 0, "magnetic_order": "antiferromagnetic"}, "notes_on_the_results": {"notes": ["It isn't an altermagnet, since a translation takes one spin's atoms to the other's, which makes the two spins' bands the same at every k-point. None of the orders that were searched is one."]}}